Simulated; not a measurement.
{"series": "H at one In vacancy (at In3, a vacancy of In) in a stack of amorphous Al₂O₃ on amorphous In₃GaZn₂O₈, by the number of passivating atoms", "what_changes": "the number of passivating atoms", "about": "These values are gathered from the members' own records, and the series may have further members that aren't given here. A pair of members is compared in the methods that have both. The methods disagree on it if two put it in opposite orders, each by more than any stated margin, and it's otherwise too close to tell if one is within that margin. Signs are counted likewise. A percentage is null where the mean size is within the margin. Agreement between methods doesn't show that they're right.", "quantities": [{"quantity": "the binding energy against the free atoms or radicals, in eV, with the Fermi level at mid-gap in amorphous In₃GaZn₂O₈", "methods_and_checks": ["Plane-wave PAW DFT, with waves that fade out about a cutoff of 510 eV and end at 561, the one k-point (¼, ¼, ¼) and 0.01 eV of Gaussian smearing. The meta-GGA r²SCAN and the screened hybrid HSE06 each relaxed all the atoms, at a fixed lattice. The learned potential PET-MAD proposed the forms. Each defect is in its lowest held charge, and a group such as OH is whole unless a note says otherwise. A layer's band edges are calculated apart, in the same functional on a k-mesh, and lined up by the potential at its inner atoms. They are the bulk material's, and lack a thin layer's confinement, though a monolayer's are those of the lone sheet. A crystal's have r²SCAN's shift from spin–orbit coupling, which nothing else has, and a glass's lie in the tails of its bands. Against 10 measured activation energies of H₂'s reaction with dangling bonds and of the H's loss, with zero-point terms, HSE06 was 0.35 eV off on average (16% of their size). That missed our marks, but beat predicting no change between like cases. The others' mean misses were: HISS 0.36 eV (17%), r²SCAN 0.39 eV (18%). At the Si and Ge of a channel, its barriers counted from H₂ in the gas were on average 0.33 eV too low (21%), and its energies to free an H atom 0.48 eV too high (18%). Some of the measured barriers count from H₂ dissolved in the oxide, which could move that first error by 0.1 eV (6%) either way. Those are all in Si, SiGe, SiC or SiO₂, and no other material's, passivant's or step's energy was checked. r²SCAN's anharmonic X–H stretches were on average 2.6% from 12 measured ones, some of them on free surfaces. That failed our check, as it did no better between like cases than predicting no change. Against 10 measured levels of dangling bonds at Si and SiC under SiO₂, HSE06 was 0.58 eV off on average (28% of the gap). That failed our check, as it did no better between like cases than predicting no change. On Si its +1/0 levels were on average 0.31 eV too low (28%), and its 0/−1 levels 0.13 eV too high (12%). On SiC those of a C adatom over a second-layer C, which may not be the measured centre, were 2.01 eV too high (62%). Against 46 measured levels of main-group defects in bulk crystals, placed in the middle of such stacks' channels, HSE06 gave a value for 43, and was 0.13 eV off on average (7% of the gap). That missed our marks, but beat predicting no change between like cases. Against 24 measured levels of transition metals placed likewise, HSE06 was 0.18 eV off on average (13% of the gap). That passed our check. Against 9 measured levels in insulators, which are less surely assigned, HSE06 gave a value for 7, and was 0.54 eV off on average (8% of the insulator's calculated gap), mostly too low. That missed our marks, but beat predicting no change between like cases. Against 36 measured valence offsets at insulators, HSE06 was 0.73 eV off on average (36% of their size), mostly too low. That missed our marks, but beat predicting no change between like cases. HSE06's isotropic hyperfine couplings were a median of 22% from 9 measured ones. That missed our marks, but beat predicting no change between like cases."], "members": [{"member": "H", "note": "At mid-gap HSE06 has the charge +1 when bare, and +1 with the passivant. In HSE06's charge +3 the passivant has left the defect's own atoms, and bonds to O104. In HSE06's charge +1 the passivant has left the defect's own atoms, and bonds to O246. Bare: In HSE06's charge +1 a neighbouring O has moved into the vacant site and left its own, which makes another defect. So a level between such a charge and another joins two different defects. Bare: In HSE06 these atoms have left their sites in the clean stack, by up to 2.4 Å: in charge +2, O138 and O268; in charge −1, Zn47 and O138; in charge −2 and −3, O138. The energies and levels of such a charge include that rearrangement. With the passivant: In HSE06's charge +2 a neighbouring O has moved into the vacant site and left its own, which makes another defect. So a level between such a charge and another joins two different defects. With the passivant: In HSE06's charge −2 a neighbouring Zn has moved into the vacant site and left its own, which makes another defect. So a level between such a charge and another joins two different defects. With the passivant: In HSE06 these atoms have left their sites in the clean stack, by up to 2.2 Å: in charge +3, O138 and O268; in charge −2, O138. The energies and levels of such a charge include that rearrangement. With the passivant: In charge 0 and −2 the atoms ended in different forms in HSE06 and r²SCAN, so part of their difference is one of structure.", "HSE06": 4.72, "HISS": 4.88, "r²SCAN": 4.82}, {"member": "2 H", "note": "At mid-gap HSE06 has the charge +1 when bare, and +1 with the passivant. Bare: In HSE06's charge +1 a neighbouring O has moved into the vacant site and left its own, which makes another defect. So a level between such a charge and another joins two different defects. Bare: In HSE06 these atoms have left their sites in the clean stack, by up to 2.4 Å: in charge +2, O138 and O268; in charge −1, Zn47 and O138; in charge −2 and −3, O138. The energies and levels of such a charge include that rearrangement.", "HSE06": 9.41, "HISS": 9.69, "r²SCAN": 9.31}, {"member": "3 H", "note": "At mid-gap HSE06 has the charge +1 when bare, and +2 with the passivant. Bare: In HSE06's charge +1 a neighbouring O has moved into the vacant site and left its own, which makes another defect. So a level between such a charge and another joins two different defects. Bare: In HSE06 these atoms have left their sites in the clean stack, by up to 2.4 Å: in charge +2, O138 and O268; in charge −1, Zn47 and O138; in charge −2 and −3, O138. The energies and levels of such a charge include that rearrangement. Bare: In charge −2 and −3 the atoms ended in different forms in HSE06 and r²SCAN, so part of their difference is one of structure.", "HSE06": 13.29, "HISS": 13.68, "r²SCAN": 13.58}], "agreement": {"margin": 0.05, "all methods": {"on_each_member's_sign": {"agree": 3, "disagree": 0}, "on_each_pair's_order": {"agree": 3, "disagree": 0}}, "HISS against HSE06": {"on_each_member's_sign": {"agree": 3, "disagree": 0}, "on_each_pair's_order": {"agree": 3, "disagree": 0}, "mean_difference": 0.277, "mean_absolute_difference_as_percent_of_the_mean_size": 3.0, "mean_absolute_difference_in_changes_between_members_as_percent_of_their_mean_size": 2.7}, "r²SCAN against HSE06": {"on_each_member's_sign": {"agree": 3, "disagree": 0}, "on_each_pair's_order": {"agree": 3, "disagree": 0}, "mean_difference": 0.0967, "mean_absolute_difference_as_percent_of_the_mean_size": 1.8, "mean_absolute_difference_in_changes_between_members_as_percent_of_their_mean_size": 4.6}}}, {"quantity": "the energy that passivation takes up, in eV, with atoms exchanged with their elements and the Fermi level at mid-gap in amorphous In₃GaZn₂O₈", "methods_and_checks": ["Plane-wave PAW DFT, with waves that fade out about a cutoff of 510 eV and end at 561, the one k-point (¼, ¼, ¼) and 0.01 eV of Gaussian smearing. The meta-GGA r²SCAN and the screened hybrid HSE06 each relaxed all the atoms, at a fixed lattice. The learned potential PET-MAD proposed the forms. Each defect is in its lowest held charge, and a group such as OH is whole unless a note says otherwise. A layer's band edges are calculated apart, in the same functional on a k-mesh, and lined up by the potential at its inner atoms. They are the bulk material's, and lack a thin layer's confinement, though a monolayer's are those of the lone sheet. A crystal's have r²SCAN's shift from spin–orbit coupling, which nothing else has, and a glass's lie in the tails of its bands. Against 10 measured activation energies of H₂'s reaction with dangling bonds and of the H's loss, with zero-point terms, HSE06 was 0.35 eV off on average (16% of their size). That missed our marks, but beat predicting no change between like cases. The others' mean misses were: HISS 0.36 eV (17%), r²SCAN 0.39 eV (18%). At the Si and Ge of a channel, its barriers counted from H₂ in the gas were on average 0.33 eV too low (21%), and its energies to free an H atom 0.48 eV too high (18%). Some of the measured barriers count from H₂ dissolved in the oxide, which could move that first error by 0.1 eV (6%) either way. Those are all in Si, SiGe, SiC or SiO₂, and no other material's, passivant's or step's energy was checked. r²SCAN's anharmonic X–H stretches were on average 2.6% from 12 measured ones, some of them on free surfaces. That failed our check, as it did no better between like cases than predicting no change. Against 10 measured levels of dangling bonds at Si and SiC under SiO₂, HSE06 was 0.58 eV off on average (28% of the gap). That failed our check, as it did no better between like cases than predicting no change. On Si its +1/0 levels were on average 0.31 eV too low (28%), and its 0/−1 levels 0.13 eV too high (12%). On SiC those of a C adatom over a second-layer C, which may not be the measured centre, were 2.01 eV too high (62%). Against 46 measured levels of main-group defects in bulk crystals, placed in the middle of such stacks' channels, HSE06 gave a value for 43, and was 0.13 eV off on average (7% of the gap). That missed our marks, but beat predicting no change between like cases. Against 24 measured levels of transition metals placed likewise, HSE06 was 0.18 eV off on average (13% of the gap). That passed our check. Against 9 measured levels in insulators, which are less surely assigned, HSE06 gave a value for 7, and was 0.54 eV off on average (8% of the insulator's calculated gap), mostly too low. That missed our marks, but beat predicting no change between like cases. Against 36 measured valence offsets at insulators, HSE06 was 0.73 eV off on average (36% of their size), mostly too low. That missed our marks, but beat predicting no change between like cases. HSE06's isotropic hyperfine couplings were a median of 22% from 9 measured ones. That missed our marks, but beat predicting no change between like cases."], "members": [{"member": "H", "note": "At mid-gap HSE06 has the charge +1 when bare, and +1 with the passivant. In HSE06's charge +3 the passivant has left the defect's own atoms, and bonds to O104. In HSE06's charge +1 the passivant has left the defect's own atoms, and bonds to O246. Bare: In HSE06's charge +1 a neighbouring O has moved into the vacant site and left its own, which makes another defect. So a level between such a charge and another joins two different defects. Bare: In HSE06 these atoms have left their sites in the clean stack, by up to 2.4 Å: in charge +2, O138 and O268; in charge −1, Zn47 and O138; in charge −2 and −3, O138. The energies and levels of such a charge include that rearrangement. With the passivant: In HSE06's charge +2 a neighbouring O has moved into the vacant site and left its own, which makes another defect. So a level between such a charge and another joins two different defects. With the passivant: In HSE06's charge −2 a neighbouring Zn has moved into the vacant site and left its own, which makes another defect. So a level between such a charge and another joins two different defects. With the passivant: In HSE06 these atoms have left their sites in the clean stack, by up to 2.2 Å: in charge +3, O138 and O268; in charge −2, O138. The energies and levels of such a charge include that rearrangement. With the passivant: In charge 0 and −2 the atoms ended in different forms in HSE06 and r²SCAN, so part of their difference is one of structure.", "HSE06": -2.45, "HISS": -2.62, "r²SCAN": -2.49}, {"member": "2 H", "note": "At mid-gap HSE06 has the charge +1 when bare, and +1 with the passivant. Bare: In HSE06's charge +1 a neighbouring O has moved into the vacant site and left its own, which makes another defect. So a level between such a charge and another joins two different defects. Bare: In HSE06 these atoms have left their sites in the clean stack, by up to 2.4 Å: in charge +2, O138 and O268; in charge −1, Zn47 and O138; in charge −2 and −3, O138. The energies and levels of such a charge include that rearrangement.", "HSE06": -4.88, "HISS": -5.17, "r²SCAN": -4.64}, {"member": "3 H", "note": "At mid-gap HSE06 has the charge +1 when bare, and +2 with the passivant. Bare: In HSE06's charge +1 a neighbouring O has moved into the vacant site and left its own, which makes another defect. So a level between such a charge and another joins two different defects. Bare: In HSE06 these atoms have left their sites in the clean stack, by up to 2.4 Å: in charge +2, O138 and O268; in charge −1, Zn47 and O138; in charge −2 and −3, O138. The energies and levels of such a charge include that rearrangement. Bare: In charge −2 and −3 the atoms ended in different forms in HSE06 and r²SCAN, so part of their difference is one of structure.", "HSE06": -6.49, "HISS": -6.9, "r²SCAN": -6.58}], "agreement": {"margin": 0.05, "all methods": {"on_each_member's_sign": {"agree": 3, "disagree": 0}, "on_each_pair's_order": {"agree": 3, "disagree": 0}}, "HISS against HSE06": {"on_each_member's_sign": {"agree": 3, "disagree": 0}, "on_each_pair's_order": {"agree": 3, "disagree": 0}, "mean_difference": -0.29, "mean_absolute_difference_as_percent_of_the_mean_size": 6.3, "mean_absolute_difference_in_changes_between_members_as_percent_of_their_mean_size": 5.9}, "r²SCAN against HSE06": {"on_each_member's_sign": {"agree": 3, "disagree": 0}, "on_each_pair's_order": {"agree": 3, "disagree": 0}, "mean_difference": 0.0367, "mean_absolute_difference_as_percent_of_the_mean_size": 2.7, "mean_absolute_difference_in_changes_between_members_as_percent_of_their_mean_size": 8.2}}}, {"quantity": "the level +3/+2 with the passivant, in eV over the valence edge of amorphous In₃GaZn₂O₈", "methods_and_checks": ["Plane-wave PAW DFT, with waves that fade out about a cutoff of 510 eV and end at 561, the one k-point (¼, ¼, ¼) and 0.01 eV of Gaussian smearing. The meta-GGA r²SCAN and the screened hybrid HSE06 each relaxed all the atoms, at a fixed lattice. The learned potential PET-MAD proposed the forms. Each defect is in its lowest held charge, and a group such as OH is whole unless a note says otherwise. A layer's band edges are calculated apart, in the same functional on a k-mesh, and lined up by the potential at its inner atoms. They are the bulk material's, and lack a thin layer's confinement, though a monolayer's are those of the lone sheet. A crystal's have r²SCAN's shift from spin–orbit coupling, which nothing else has, and a glass's lie in the tails of its bands. Against 10 measured activation energies of H₂'s reaction with dangling bonds and of the H's loss, with zero-point terms, HSE06 was 0.35 eV off on average (16% of their size). That missed our marks, but beat predicting no change between like cases. The others' mean misses were: HISS 0.36 eV (17%), r²SCAN 0.39 eV (18%). At the Si and Ge of a channel, its barriers counted from H₂ in the gas were on average 0.33 eV too low (21%), and its energies to free an H atom 0.48 eV too high (18%). Some of the measured barriers count from H₂ dissolved in the oxide, which could move that first error by 0.1 eV (6%) either way. Those are all in Si, SiGe, SiC or SiO₂, and no other material's, passivant's or step's energy was checked. r²SCAN's anharmonic X–H stretches were on average 2.6% from 12 measured ones, some of them on free surfaces. That failed our check, as it did no better between like cases than predicting no change. Against 10 measured levels of dangling bonds at Si and SiC under SiO₂, HSE06 was 0.58 eV off on average (28% of the gap). That failed our check, as it did no better between like cases than predicting no change. On Si its +1/0 levels were on average 0.31 eV too low (28%), and its 0/−1 levels 0.13 eV too high (12%). On SiC those of a C adatom over a second-layer C, which may not be the measured centre, were 2.01 eV too high (62%). Against 46 measured levels of main-group defects in bulk crystals, placed in the middle of such stacks' channels, HSE06 gave a value for 43, and was 0.13 eV off on average (7% of the gap). That missed our marks, but beat predicting no change between like cases. Against 24 measured levels of transition metals placed likewise, HSE06 was 0.18 eV off on average (13% of the gap). That passed our check. Against 9 measured levels in insulators, which are less surely assigned, HSE06 gave a value for 7, and was 0.54 eV off on average (8% of the insulator's calculated gap), mostly too low. That missed our marks, but beat predicting no change between like cases. Against 36 measured valence offsets at insulators, HSE06 was 0.73 eV off on average (36% of their size), mostly too low. That missed our marks, but beat predicting no change between like cases. HSE06's isotropic hyperfine couplings were a median of 22% from 9 measured ones. That missed our marks, but beat predicting no change between like cases."], "members": [{"member": "H", "note": "In HSE06's charge +3 the passivant has left the defect's own atoms, and bonds to O104. In HSE06's charge +1 the passivant has left the defect's own atoms, and bonds to O246. Bare: In HSE06's charge +1 a neighbouring O has moved into the vacant site and left its own, which makes another defect. So a level between such a charge and another joins two different defects. Bare: In HSE06 these atoms have left their sites in the clean stack, by up to 2.4 Å: in charge +2, O138 and O268; in charge −1, Zn47 and O138; in charge −2 and −3, O138. The energies and levels of such a charge include that rearrangement. With the passivant: In HSE06's charge +2 a neighbouring O has moved into the vacant site and left its own, which makes another defect. So a level between such a charge and another joins two different defects. With the passivant: In HSE06's charge −2 a neighbouring Zn has moved into the vacant site and left its own, which makes another defect. So a level between such a charge and another joins two different defects. With the passivant: In HSE06 these atoms have left their sites in the clean stack, by up to 2.2 Å: in charge +3, O138 and O268; in charge −2, O138. The energies and levels of such a charge include that rearrangement. With the passivant: In charge 0 and −2 the atoms ended in different forms in HSE06 and r²SCAN, so part of their difference is one of structure.", "HSE06": 0.31, "HISS": 0.66, "TASK": -0.42, "r²SCAN": -0.45}, {"member": "3 H", "note": "Bare: In HSE06's charge +1 a neighbouring O has moved into the vacant site and left its own, which makes another defect. So a level between such a charge and another joins two different defects. Bare: In HSE06 these atoms have left their sites in the clean stack, by up to 2.4 Å: in charge +2, O138 and O268; in charge −1, Zn47 and O138; in charge −2 and −3, O138. The energies and levels of such a charge include that rearrangement. Bare: In charge −2 and −3 the atoms ended in different forms in HSE06 and r²SCAN, so part of their difference is one of structure.", "HSE06": 0.93, "HISS": 1.34, "TASK": -0.1, "r²SCAN": 0.0}], "agreement": {"margin": 0.05, "HISS against HSE06": {"on_each_member's_sign": {"agree": 2, "disagree": 0}, "on_each_pair's_order": {"agree": 1, "disagree": 0}, "mean_difference": 0.38, "mean_absolute_difference_as_percent_of_the_mean_size": 61.3, "mean_absolute_difference_in_changes_between_members_as_percent_of_their_mean_size": 9.7}, "TASK against HSE06": {"on_each_member's_sign": {"agree": 0, "disagree": 2}, "on_each_pair's_order": {"agree": 1, "disagree": 0}, "mean_difference": -0.88, "mean_absolute_difference_as_percent_of_the_mean_size": 141.9, "mean_absolute_difference_in_changes_between_members_as_percent_of_their_mean_size": 48.4}, "r²SCAN against HSE06": {"on_each_member's_sign": {"agree": 0, "disagree": 1, "too_close_to_tell": 1}, "on_each_pair's_order": {"agree": 1, "disagree": 0}, "mean_difference": -0.845, "mean_absolute_difference_as_percent_of_the_mean_size": 136.3, "mean_absolute_difference_in_changes_between_members_as_percent_of_their_mean_size": 27.4}}}, {"quantity": "the level +2/+1 with the passivant, in eV over the valence edge of amorphous In₃GaZn₂O₈", "methods_and_checks": ["Plane-wave PAW DFT, with waves that fade out about a cutoff of 510 eV and end at 561, the one k-point (¼, ¼, ¼) and 0.01 eV of Gaussian smearing. The meta-GGA r²SCAN and the screened hybrid HSE06 each relaxed all the atoms, at a fixed lattice. The learned potential PET-MAD proposed the forms. Each defect is in its lowest held charge, and a group such as OH is whole unless a note says otherwise. A layer's band edges are calculated apart, in the same functional on a k-mesh, and lined up by the potential at its inner atoms. They are the bulk material's, and lack a thin layer's confinement, though a monolayer's are those of the lone sheet. A crystal's have r²SCAN's shift from spin–orbit coupling, which nothing else has, and a glass's lie in the tails of its bands. Against 10 measured activation energies of H₂'s reaction with dangling bonds and of the H's loss, with zero-point terms, HSE06 was 0.35 eV off on average (16% of their size). That missed our marks, but beat predicting no change between like cases. The others' mean misses were: HISS 0.36 eV (17%), r²SCAN 0.39 eV (18%). At the Si and Ge of a channel, its barriers counted from H₂ in the gas were on average 0.33 eV too low (21%), and its energies to free an H atom 0.48 eV too high (18%). Some of the measured barriers count from H₂ dissolved in the oxide, which could move that first error by 0.1 eV (6%) either way. Those are all in Si, SiGe, SiC or SiO₂, and no other material's, passivant's or step's energy was checked. r²SCAN's anharmonic X–H stretches were on average 2.6% from 12 measured ones, some of them on free surfaces. That failed our check, as it did no better between like cases than predicting no change. Against 10 measured levels of dangling bonds at Si and SiC under SiO₂, HSE06 was 0.58 eV off on average (28% of the gap). That failed our check, as it did no better between like cases than predicting no change. On Si its +1/0 levels were on average 0.31 eV too low (28%), and its 0/−1 levels 0.13 eV too high (12%). On SiC those of a C adatom over a second-layer C, which may not be the measured centre, were 2.01 eV too high (62%). Against 46 measured levels of main-group defects in bulk crystals, placed in the middle of such stacks' channels, HSE06 gave a value for 43, and was 0.13 eV off on average (7% of the gap). That missed our marks, but beat predicting no change between like cases. Against 24 measured levels of transition metals placed likewise, HSE06 was 0.18 eV off on average (13% of the gap). That passed our check. Against 9 measured levels in insulators, which are less surely assigned, HSE06 gave a value for 7, and was 0.54 eV off on average (8% of the insulator's calculated gap), mostly too low. That missed our marks, but beat predicting no change between like cases. Against 36 measured valence offsets at insulators, HSE06 was 0.73 eV off on average (36% of their size), mostly too low. That missed our marks, but beat predicting no change between like cases. HSE06's isotropic hyperfine couplings were a median of 22% from 9 measured ones. That missed our marks, but beat predicting no change between like cases."], "members": [{"member": "H", "note": "In HSE06's charge +3 the passivant has left the defect's own atoms, and bonds to O104. In HSE06's charge +1 the passivant has left the defect's own atoms, and bonds to O246. Bare: In HSE06's charge +1 a neighbouring O has moved into the vacant site and left its own, which makes another defect. So a level between such a charge and another joins two different defects. Bare: In HSE06 these atoms have left their sites in the clean stack, by up to 2.4 Å: in charge +2, O138 and O268; in charge −1, Zn47 and O138; in charge −2 and −3, O138. The energies and levels of such a charge include that rearrangement. With the passivant: In HSE06's charge +2 a neighbouring O has moved into the vacant site and left its own, which makes another defect. So a level between such a charge and another joins two different defects. With the passivant: In HSE06's charge −2 a neighbouring Zn has moved into the vacant site and left its own, which makes another defect. So a level between such a charge and another joins two different defects. With the passivant: In HSE06 these atoms have left their sites in the clean stack, by up to 2.2 Å: in charge +3, O138 and O268; in charge −2, O138. The energies and levels of such a charge include that rearrangement. With the passivant: In charge 0 and −2 the atoms ended in different forms in HSE06 and r²SCAN, so part of their difference is one of structure.", "HSE06": 0.78, "HISS": 1.22, "TASK": -0.64, "r²SCAN": -0.22}, {"member": "2 H", "note": "Bare: In HSE06's charge +1 a neighbouring O has moved into the vacant site and left its own, which makes another defect. So a level between such a charge and another joins two different defects. Bare: In HSE06 these atoms have left their sites in the clean stack, by up to 2.4 Å: in charge +2, O138 and O268; in charge −1, Zn47 and O138; in charge −2 and −3, O138. The energies and levels of such a charge include that rearrangement.", "HSE06": 0.86, "HISS": 1.32, "TASK": -0.14, "r²SCAN": -0.07}, {"member": "3 H", "note": "In HSE06 these two charges are never the lowest together. Bare: In HSE06's charge +1 a neighbouring O has moved into the vacant site and left its own, which makes another defect. So a level between such a charge and another joins two different defects. Bare: In HSE06 these atoms have left their sites in the clean stack, by up to 2.4 Å: in charge +2, O138 and O268; in charge −1, Zn47 and O138; in charge −2 and −3, O138. The energies and levels of such a charge include that rearrangement. Bare: In charge −2 and −3 the atoms ended in different forms in HSE06 and r²SCAN, so part of their difference is one of structure.", "HSE06": 1.96, "HISS": 2.37, "TASK": 0.97}], "agreement": {"margin": 0.05, "HISS against HSE06": {"on_each_member's_sign": {"agree": 3, "disagree": 0}, "on_each_pair's_order": {"agree": 3, "disagree": 0}, "mean_difference": 0.437, "mean_absolute_difference_as_percent_of_the_mean_size": 36.4, "mean_absolute_difference_in_changes_between_members_as_percent_of_their_mean_size": 4.2}, "TASK against HSE06": {"on_each_member's_sign": {"agree": 1, "disagree": 2}, "on_each_pair's_order": {"agree": 3, "disagree": 0}, "mean_difference": -1.14, "mean_absolute_difference_as_percent_of_the_mean_size": 94.7, "mean_absolute_difference_in_changes_between_members_as_percent_of_their_mean_size": 36.4}, "r²SCAN against HSE06": {"on_each_member's_sign": {"agree": 0, "disagree": 2}, "on_each_pair's_order": {"agree": 1, "disagree": 0}, "mean_difference": -0.965, "mean_absolute_difference_as_percent_of_the_mean_size": 117.7, "mean_absolute_difference_in_changes_between_members_as_percent_of_their_mean_size": 87.5}}}, {"quantity": "the level +1/0 with the passivant, in eV over the valence edge of amorphous In₃GaZn₂O₈", "methods_and_checks": ["Plane-wave PAW DFT, with waves that fade out about a cutoff of 510 eV and end at 561, the one k-point (¼, ¼, ¼) and 0.01 eV of Gaussian smearing. The meta-GGA r²SCAN and the screened hybrid HSE06 each relaxed all the atoms, at a fixed lattice. The learned potential PET-MAD proposed the forms. Each defect is in its lowest held charge, and a group such as OH is whole unless a note says otherwise. A layer's band edges are calculated apart, in the same functional on a k-mesh, and lined up by the potential at its inner atoms. They are the bulk material's, and lack a thin layer's confinement, though a monolayer's are those of the lone sheet. A crystal's have r²SCAN's shift from spin–orbit coupling, which nothing else has, and a glass's lie in the tails of its bands. Against 10 measured activation energies of H₂'s reaction with dangling bonds and of the H's loss, with zero-point terms, HSE06 was 0.35 eV off on average (16% of their size). That missed our marks, but beat predicting no change between like cases. The others' mean misses were: HISS 0.36 eV (17%), r²SCAN 0.39 eV (18%). At the Si and Ge of a channel, its barriers counted from H₂ in the gas were on average 0.33 eV too low (21%), and its energies to free an H atom 0.48 eV too high (18%). Some of the measured barriers count from H₂ dissolved in the oxide, which could move that first error by 0.1 eV (6%) either way. Those are all in Si, SiGe, SiC or SiO₂, and no other material's, passivant's or step's energy was checked. r²SCAN's anharmonic X–H stretches were on average 2.6% from 12 measured ones, some of them on free surfaces. That failed our check, as it did no better between like cases than predicting no change. Against 10 measured levels of dangling bonds at Si and SiC under SiO₂, HSE06 was 0.58 eV off on average (28% of the gap). That failed our check, as it did no better between like cases than predicting no change. On Si its +1/0 levels were on average 0.31 eV too low (28%), and its 0/−1 levels 0.13 eV too high (12%). On SiC those of a C adatom over a second-layer C, which may not be the measured centre, were 2.01 eV too high (62%). Against 46 measured levels of main-group defects in bulk crystals, placed in the middle of such stacks' channels, HSE06 gave a value for 43, and was 0.13 eV off on average (7% of the gap). That missed our marks, but beat predicting no change between like cases. Against 24 measured levels of transition metals placed likewise, HSE06 was 0.18 eV off on average (13% of the gap). That passed our check. Against 9 measured levels in insulators, which are less surely assigned, HSE06 gave a value for 7, and was 0.54 eV off on average (8% of the insulator's calculated gap), mostly too low. That missed our marks, but beat predicting no change between like cases. Against 36 measured valence offsets at insulators, HSE06 was 0.73 eV off on average (36% of their size), mostly too low. That missed our marks, but beat predicting no change between like cases. HSE06's isotropic hyperfine couplings were a median of 22% from 9 measured ones. That missed our marks, but beat predicting no change between like cases."], "members": [{"member": "H", "note": "In HSE06's charge +3 the passivant has left the defect's own atoms, and bonds to O104. In HSE06's charge +1 the passivant has left the defect's own atoms, and bonds to O246. Bare: In HSE06's charge +1 a neighbouring O has moved into the vacant site and left its own, which makes another defect. So a level between such a charge and another joins two different defects. Bare: In HSE06 these atoms have left their sites in the clean stack, by up to 2.4 Å: in charge +2, O138 and O268; in charge −1, Zn47 and O138; in charge −2 and −3, O138. The energies and levels of such a charge include that rearrangement. With the passivant: In HSE06's charge +2 a neighbouring O has moved into the vacant site and left its own, which makes another defect. So a level between such a charge and another joins two different defects. With the passivant: In HSE06's charge −2 a neighbouring Zn has moved into the vacant site and left its own, which makes another defect. So a level between such a charge and another joins two different defects. With the passivant: In HSE06 these atoms have left their sites in the clean stack, by up to 2.2 Å: in charge +3, O138 and O268; in charge −2, O138. The energies and levels of such a charge include that rearrangement. With the passivant: In charge 0 and −2 the atoms ended in different forms in HSE06 and r²SCAN, so part of their difference is one of structure.", "HSE06": 1.29, "HISS": 1.7, "TASK": 0.44, "r²SCAN": 0.36}, {"member": "2 H", "note": "In HSE06 these two charges are never the lowest together. Bare: In HSE06's charge +1 a neighbouring O has moved into the vacant site and left its own, which makes another defect. So a level between such a charge and another joins two different defects. Bare: In HSE06 these atoms have left their sites in the clean stack, by up to 2.4 Å: in charge +2, O138 and O268; in charge −1, Zn47 and O138; in charge −2 and −3, O138. The energies and levels of such a charge include that rearrangement.", "HSE06": 2.44, "HISS": 3.04, "TASK": 1.28, "r²SCAN": 1.15}, {"member": "3 H", "note": "In HSE06 these two charges are never the lowest together. Bare: In HSE06's charge +1 a neighbouring O has moved into the vacant site and left its own, which makes another defect. So a level between such a charge and another joins two different defects. Bare: In HSE06 these atoms have left their sites in the clean stack, by up to 2.4 Å: in charge +2, O138 and O268; in charge −1, Zn47 and O138; in charge −2 and −3, O138. The energies and levels of such a charge include that rearrangement. Bare: In charge −2 and −3 the atoms ended in different forms in HSE06 and r²SCAN, so part of their difference is one of structure.", "HSE06": 0.33, "HISS": 0.82, "TASK": -0.68}], "agreement": {"margin": 0.05, "HISS against HSE06": {"on_each_member's_sign": {"agree": 3, "disagree": 0}, "on_each_pair's_order": {"agree": 3, "disagree": 0}, "mean_difference": 0.5, "mean_absolute_difference_as_percent_of_the_mean_size": 36.9, "mean_absolute_difference_in_changes_between_members_as_percent_of_their_mean_size": 9.0}, "TASK against HSE06": {"on_each_member's_sign": {"agree": 2, "disagree": 1}, "on_each_pair's_order": {"agree": 3, "disagree": 0}, "mean_difference": -1.01, "mean_absolute_difference_as_percent_of_the_mean_size": 74.4, "mean_absolute_difference_in_changes_between_members_as_percent_of_their_mean_size": 14.7}, "r²SCAN against HSE06": {"on_each_member's_sign": {"agree": 2, "disagree": 0}, "on_each_pair's_order": {"agree": 1, "disagree": 0}, "mean_difference": -1.11, "mean_absolute_difference_as_percent_of_the_mean_size": 59.5, "mean_absolute_difference_in_changes_between_members_as_percent_of_their_mean_size": 31.3}}}, {"quantity": "the level 0/−1 with the passivant, in eV over the valence edge of amorphous In₃GaZn₂O₈", "methods_and_checks": ["Plane-wave PAW DFT, with waves that fade out about a cutoff of 510 eV and end at 561, the one k-point (¼, ¼, ¼) and 0.01 eV of Gaussian smearing. The meta-GGA r²SCAN and the screened hybrid HSE06 each relaxed all the atoms, at a fixed lattice. The learned potential PET-MAD proposed the forms. Each defect is in its lowest held charge, and a group such as OH is whole unless a note says otherwise. A layer's band edges are calculated apart, in the same functional on a k-mesh, and lined up by the potential at its inner atoms. They are the bulk material's, and lack a thin layer's confinement, though a monolayer's are those of the lone sheet. A crystal's have r²SCAN's shift from spin–orbit coupling, which nothing else has, and a glass's lie in the tails of its bands. Against 10 measured activation energies of H₂'s reaction with dangling bonds and of the H's loss, with zero-point terms, HSE06 was 0.35 eV off on average (16% of their size). That missed our marks, but beat predicting no change between like cases. The others' mean misses were: HISS 0.36 eV (17%), r²SCAN 0.39 eV (18%). At the Si and Ge of a channel, its barriers counted from H₂ in the gas were on average 0.33 eV too low (21%), and its energies to free an H atom 0.48 eV too high (18%). Some of the measured barriers count from H₂ dissolved in the oxide, which could move that first error by 0.1 eV (6%) either way. Those are all in Si, SiGe, SiC or SiO₂, and no other material's, passivant's or step's energy was checked. r²SCAN's anharmonic X–H stretches were on average 2.6% from 12 measured ones, some of them on free surfaces. That failed our check, as it did no better between like cases than predicting no change. Against 10 measured levels of dangling bonds at Si and SiC under SiO₂, HSE06 was 0.58 eV off on average (28% of the gap). That failed our check, as it did no better between like cases than predicting no change. On Si its +1/0 levels were on average 0.31 eV too low (28%), and its 0/−1 levels 0.13 eV too high (12%). On SiC those of a C adatom over a second-layer C, which may not be the measured centre, were 2.01 eV too high (62%). Against 46 measured levels of main-group defects in bulk crystals, placed in the middle of such stacks' channels, HSE06 gave a value for 43, and was 0.13 eV off on average (7% of the gap). That missed our marks, but beat predicting no change between like cases. Against 24 measured levels of transition metals placed likewise, HSE06 was 0.18 eV off on average (13% of the gap). That passed our check. Against 9 measured levels in insulators, which are less surely assigned, HSE06 gave a value for 7, and was 0.54 eV off on average (8% of the insulator's calculated gap), mostly too low. That missed our marks, but beat predicting no change between like cases. Against 36 measured valence offsets at insulators, HSE06 was 0.73 eV off on average (36% of their size), mostly too low. That missed our marks, but beat predicting no change between like cases. HSE06's isotropic hyperfine couplings were a median of 22% from 9 measured ones. That missed our marks, but beat predicting no change between like cases."], "members": [{"member": "H", "note": "In HSE06 these two charges are never the lowest together. In HSE06's charge +3 the passivant has left the defect's own atoms, and bonds to O104. In HSE06's charge +1 the passivant has left the defect's own atoms, and bonds to O246. Bare: In HSE06's charge +1 a neighbouring O has moved into the vacant site and left its own, which makes another defect. So a level between such a charge and another joins two different defects. Bare: In HSE06 these atoms have left their sites in the clean stack, by up to 2.4 Å: in charge +2, O138 and O268; in charge −1, Zn47 and O138; in charge −2 and −3, O138. The energies and levels of such a charge include that rearrangement. With the passivant: In HSE06's charge +2 a neighbouring O has moved into the vacant site and left its own, which makes another defect. So a level between such a charge and another joins two different defects. With the passivant: In HSE06's charge −2 a neighbouring Zn has moved into the vacant site and left its own, which makes another defect. So a level between such a charge and another joins two different defects. With the passivant: In HSE06 these atoms have left their sites in the clean stack, by up to 2.2 Å: in charge +3, O138 and O268; in charge −2, O138. The energies and levels of such a charge include that rearrangement. With the passivant: In charge 0 and −2 the atoms ended in different forms in HSE06 and r²SCAN, so part of their difference is one of structure.", "HSE06": 2.53, "HISS": 3.14, "TASK": 1.23, "r²SCAN": 1.38}, {"member": "2 H", "note": "In HSE06 these two charges are never the lowest together. Bare: In HSE06's charge +1 a neighbouring O has moved into the vacant site and left its own, which makes another defect. So a level between such a charge and another joins two different defects. Bare: In HSE06 these atoms have left their sites in the clean stack, by up to 2.4 Å: in charge +2, O138 and O268; in charge −1, Zn47 and O138; in charge −2 and −3, O138. The energies and levels of such a charge include that rearrangement.", "HSE06": 0.91, "HISS": 1.33, "TASK": -0.22, "r²SCAN": 0.24}], "agreement": {"margin": 0.05, "HISS against HSE06": {"on_each_member's_sign": {"agree": 2, "disagree": 0}, "on_each_pair's_order": {"agree": 1, "disagree": 0}, "mean_difference": 0.515, "mean_absolute_difference_as_percent_of_the_mean_size": 29.9, "mean_absolute_difference_in_changes_between_members_as_percent_of_their_mean_size": 11.7}, "TASK against HSE06": {"on_each_member's_sign": {"agree": 1, "disagree": 1}, "on_each_pair's_order": {"agree": 1, "disagree": 0}, "mean_difference": -1.21, "mean_absolute_difference_as_percent_of_the_mean_size": 70.6, "mean_absolute_difference_in_changes_between_members_as_percent_of_their_mean_size": 10.5}, "r²SCAN against HSE06": {"on_each_member's_sign": {"agree": 2, "disagree": 0}, "on_each_pair's_order": {"agree": 1, "disagree": 0}, "mean_difference": -0.91, "mean_absolute_difference_as_percent_of_the_mean_size": 52.9, "mean_absolute_difference_in_changes_between_members_as_percent_of_their_mean_size": 29.6}}}]}